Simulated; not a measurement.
{"formula": "Pd13Zn2", "space_group": "P-1", "property": "electric field gradients and quadrupole couplings", "method": {"name": "r²SCAN", "program": "our DFT code", "known_error": "In our tests on 74 crystals, none a known magnet or with a U, 83 quadrupole couplings lay typically 10% from the measured ones, but small ones can be far off, and in four salts with nearly degenerate d orbitals Fe's Mössbauer splittings were mostly 1.6 to 3 times too large."}, "notes": ["The gradients are for atoms at rest. Vzz is the tensor's principal value of largest size. A coupling is the size of eQVzz/h, for the isotope's tabulated quadrupole moment Q (Stone, IAEA, INDC(NDS)-0833, 2021). A site's number counts its element's sites in the structure's order.", "The gradients are those of the magnetic state, whose order, uneven filling of the orbitals or slight distortion can give a site a gradient or an asymmetry that the structure's symmetry forbids. Where it makes a site's atoms differ, the largest is given. An NQR line leaves out the hyperfine field of that order, which would split it."], "caution": "Some of these results are doubtful; see the notes after them.", "values": {"sites": {"Pd1": {"Vzz_1e21_V_per_m2": 0.93, "asymmetry": 0.09, "isotope": "105Pd", "quadrupole_coupling_size_MHz": 14.9, "highest_NQR_line_MHz": 4.45}, "Pd2": {"Vzz_1e21_V_per_m2": -0.69, "asymmetry": 0.97, "isotope": "105Pd", "quadrupole_coupling_size_MHz": 11.0, "highest_NQR_line_MHz": 2.92}, "Pd3": {"Vzz_1e21_V_per_m2": 0.67, "asymmetry": 0.8, "isotope": "105Pd", "quadrupole_coupling_size_MHz": 10.6, "highest_NQR_line_MHz": 2.9}, "Pd4": {"Vzz_1e21_V_per_m2": -0.38, "asymmetry": 0.66, "isotope": "105Pd", "quadrupole_coupling_size_MHz": 6.13, "highest_NQR_line_MHz": 1.71}, "Pd5": {"Vzz_1e21_V_per_m2": -0.77, "asymmetry": 0.73, "isotope": "105Pd", "quadrupole_coupling_size_MHz": 12.3, "highest_NQR_line_MHz": 3.41}, "Pd6": {"Vzz_1e21_V_per_m2": -0.32, "asymmetry": 0.43, "isotope": "105Pd", "quadrupole_coupling_size_MHz": 5.17, "highest_NQR_line_MHz": 1.5}, "Pd7": {"Vzz_1e21_V_per_m2": -0.44, "asymmetry": 0.23, "isotope": "105Pd", "quadrupole_coupling_size_MHz": 7.04, "highest_NQR_line_MHz": 2.09}, "Zn": {"Vzz_1e21_V_per_m2": -1.0, "asymmetry": 0.52, "Vzz_axis": "at 39° to its shortest bond (to Pd)", "isotope": "67Zn", "quadrupole_coupling_size_MHz": 2.95, "highest_NQR_line_MHz": 0.846}}}, "structure": {"cell": {"a": 4.782, "b": 6.739, "c": 7.28, "alpha": 71.12, "beta": 84.17, "gamma": 89.43}, "sites": [["Pd", "1a", 0, 0, 0], ["Pd", "2i", 0.137, 0.2554, 0.2112], ["Pd", "2i", 0.1978, 0.4013, 0.8008], ["Pd", "2i", 0.2654, 0.5306, 0.401], ["Pd", "2i", 0.3333, 0.667, 0.999], ["Pd", "2i", 0.3831, 0.8074, 0.5963], ["Pd", "2i", 0.4706, 0.9305, 0.2023], ["Zn", "2i", 0.0695, 0.1408, 0.6055]], "relaxed_in": "r²SCAN", "starting_structure": "a calculated one from the Alexandria database"}, "ground_state": {"method": "r²SCAN", "program": "our DFT code", "energy_above_hull_meV_per_atom": 14, "magnetic_order": "ferromagnetic", "kind_of_order_is_decided_in_this_method": false}, "notes_on_the_results": {"notes": ["The gradient at Pd1, Pd2, Pd3, Pd4, Pd5, Pd6 and Pd7 is what is left of large parts that cancel. In our repeats of gradients over 0.3 × 10²¹ V/m² that passed our other checks, our DFT code's and VASP's sizes differed by over a quarter at 3 of 36 sites of Pd and 12 of 55 of Pt.", "At Pd1, Pd2, Pd3, Pd4, Pd5, Pd6 and Pd7, a coarser mesh of k-points may change the gradient by up to a quarter, or by 0.04 × 10²¹ V/m² where it is small.", "Where the asymmetry is near 1, Vzz's sign and axis say little.", "The remaining notes are on the crystal's structure and ground state.", "The magnetic order is undecided, since the lowest states are too close to rank with confidence. DFT often gives a metal weak moments that the real one lacks, so this one's may not be real."]}, "run_times": {"this_property": ["Our DFT code, r²SCAN single point with electric field gradients, 2 runs (15 atoms, spin-polarised): 2.3 min (432 k-points) and 5.3 min (882 k-points) on 16 vCPUs."]}}